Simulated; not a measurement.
{"formula": "V2CrPd9", "space_group": "P4/mmm", "property": "magnetic ground state among collinear orders", "method": {"name": "r²SCAN", "program": "dft", "known_error": "On metals of V to Ni other than oxides and halides in our tests, it told rightly whether a magnet has a net moment or is an antiferromagnet in 82 of 96, made strong magnets' net moments 14% too large on average, and gave moments to 13 of 22 that have no magnetic order. Its competing phases and elements may have used any of our builds. Put on one zero, their energies agreed within 0.13 meV per atom in nine of ten, but about one magnetic run in fifty ended in another state."}, "notes": ["The moments are spins alone, and a site's is that within a sphere whose radius is about 0.4 of its atom's shortest bond.", "Plain r²SCAN's moments in the antiferromagnetic metals that we tested were about right where the measured ones are large, but 1 to 2 μB too high where those are about 2 μB or less. Plain r²SCAN also gives moments, small or large, to many metals that have no magnetic order."], "caution": "Some of these results are doubtful; see the notes after them.", "values": {"magnetic_order": "antiferromagnetic", "kind_of_order_is_decided_in_this_method": true, "net_moment_μB_per_formula_unit": 0.0, "site_moments_μB": {"V": [1.82, -1.82], "Cr": [3.5, -3.5]}, "list_of_orders": [{"order": "the ground state's order (spins opposed in all of the Cr–V pairs at 3.86 Å, all of the V–V pairs at 3.87 Å and all at 3.99 Å)", "energy_meV_per_magnetic_atom": -78}, {"order": "spins opposed in all of the Cr–V pairs at 3.86 Å, all of the V–V pairs at 3.87 Å and none at 3.99 Å", "energy_meV_per_magnetic_atom": -74}, {"order": "spins opposed in none of the Cr–V pairs at 3.86 Å, none of the V–V pairs at 3.87 Å and all at 3.99 Å", "energy_meV_per_magnetic_atom": -16.4}, {"order": "parallel spins", "energy_meV_per_magnetic_atom": 0}, {"order": "Cr opposed to V (spins opposed in all of the Cr–V pairs at 3.86 Å, none of the V–V pairs at 3.87 Å and none at 3.99 Å)", "energy_meV_per_magnetic_atom": 3.6}]}, "structure": {"cell": {"a": 3.874, "c": 11.723}, "sites": [["V", "2g", 0, 0, 0.3296], ["Cr", "1a", 0, 0, 0], ["Pd", "1c", 0.5, 0.5, 0], ["Pd", "2e", 0, 0.5, 0.5], ["Pd", "2h", 0.5, 0.5, 0.3356], ["Pd", "4i", 0, 0.5, 0.1705]], "relaxed_in": "r²SCAN", "starting_structure": "a calculated one from the Alexandria database"}, "ground_state": {"method": "r²SCAN", "program": "dft", "energy_above_hull_meV_per_atom": 0}, "notes_on_the_results": {"notes": ["By their coarse meshes of k-points, the list's energies can be several meV off.", "Spins are opposed in all of the Cr–V pairs at 3.86 Å and in all of the Cr–Cr pairs at 3.87 Å.", "This is the lowest state found from 13 collinear starts. The list's distances and energies, per V or Cr atom, are from rougher runs with fewer k-points, on the structure relaxed from parallel spins. With the two compared states relaxed and with the full k-points, this state lies 83 meV per V or Cr atom below parallel spins. The list leaves out further states, from −15.3 up."]}}